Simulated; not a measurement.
{"series": "BHOCH(CH2N(CH3)2)(CH3)* → BOCH(CH2N(CH3)2)(CH3)* + H*, on the clean faces of conductors", "what_changes": "the face", "about": "These values are gathered from the members' own records, and the series may have further members that aren't given here. A pair of members is compared in the methods that have both. The methods disagree on it if two put it in opposite orders, each by more than any stated margin, and it's otherwise too close to tell if one is within that margin. Signs are counted likewise. A percentage is null where the mean size is within the margin. Agreement between methods doesn't show that they're right.", "quantities": [{"quantity": "the reaction's energy, in eV", "methods_and_checks": ["Plane-wave PAW DFT. rev-vdW-DF2 made the structures and vibrations, from starts that learned potentials proposed, and r²SCAN+rVV10, optB88-vdW and RPBE are single points on those structures. optB88-vdW is close kin to rev-vdW-DF2, so their agreement shows little, and RPBE has no dispersion, so it binds large fragments too weakly. A star marks what is adsorbed. Each fragment is alone in its cell on a clean face, where a film that grows is crowded and rough. Energies are electronic, with no zero-point energy unless they say so. Against 9 binding energies of H, O and small molecules on Ru, Rh and Ir, derived from measurements, the mean absolute error was 0.33 eV (29% of the mean size) in rev-vdW-DF2, 0.49 (43%) in r²SCAN+rVV10, 0.33 (29%) in optB88-vdW and 0.29 (25%) in RPBE. In rev-vdW-DF2, all of them were too strong. RPBE's error is mostly that of NH₃ and two alkanes, which it binds too weakly or not at all. In rev-vdW-DF2, 7 differences between them of over 0.2 eV (0.61 on average) were 25% off, and 100% had the right sign. So rev-vdW-DF2 missed our pass mark (0.2 eV and 25%, with differences under 50% off and 85% right in sign). Trends between faces are barely tested. No measured case had a halogen, a precursor or a large ligand, or was on Mo or a compound."], "members": [{"member": "Cu(111)", "rev-vdW-DF2": 0.04, "r²SCAN+rVV10": -0.03, "optB88-vdW": 0.06, "RPBE": -0.03}, {"member": "Ni(111)", "rev-vdW-DF2": -0.4, "r²SCAN+rVV10": -0.34, "optB88-vdW": -0.39, "RPBE": -0.45}], "agreement": {"margin": 0.05, "all methods but RPBE": {"on_each_member's_sign": {"agree": 1, "disagree": 0, "too_close_to_tell": 1}, "on_each_pair's_order": {"agree": 1, "disagree": 0}}, "all methods": {"on_each_member's_sign": {"agree": 1, "disagree": 0, "too_close_to_tell": 1}, "on_each_pair's_order": {"agree": 1, "disagree": 0}}, "r²SCAN+rVV10 against rev-vdW-DF2": {"on_each_member's_sign": {"agree": 1, "disagree": 0, "too_close_to_tell": 1}, "on_each_pair's_order": {"agree": 1, "disagree": 0}, "mean_difference": -0.005, "mean_absolute_difference_as_percent_of_the_mean_size": 29.5, "mean_absolute_difference_in_changes_between_members_as_percent_of_their_mean_size": 29.5}, "optB88-vdW against rev-vdW-DF2": {"on_each_member's_sign": {"agree": 1, "disagree": 0, "too_close_to_tell": 1}, "on_each_pair's_order": {"agree": 1, "disagree": 0}, "mean_difference": 0.015, "mean_absolute_difference_as_percent_of_the_mean_size": 6.8, "mean_absolute_difference_in_changes_between_members_as_percent_of_their_mean_size": 2.3}, "RPBE against rev-vdW-DF2": {"on_each_member's_sign": {"agree": 1, "disagree": 0, "too_close_to_tell": 1}, "on_each_pair's_order": {"agree": 1, "disagree": 0}, "mean_difference": -0.06, "mean_absolute_difference_as_percent_of_the_mean_size": 27.3, "mean_absolute_difference_in_changes_between_members_as_percent_of_their_mean_size": 4.5}}}, {"quantity": "the barrier, as the rise from the reactants to the highest of them, the top and the products, in eV", "methods_and_checks": ["Plane-wave PAW DFT. rev-vdW-DF2 made the structures and vibrations, from starts that learned potentials proposed, and r²SCAN+rVV10, optB88-vdW and RPBE are single points on those structures. optB88-vdW is close kin to rev-vdW-DF2, so their agreement shows little, and RPBE has no dispersion, so it binds large fragments too weakly. A star marks what is adsorbed. Each fragment is alone in its cell on a clean face, where a film that grows is crowded and rough. Energies are electronic, with no zero-point energy unless they say so. Against 15 barriers of small molecules on Ru, Rh, Ir and NiAl, derived from measurements (three are those of functionals that match molecular beams, one of them RPBE), the mean absolute error was 0.41 eV (46% of the mean size) in rev-vdW-DF2, 0.50 (55%) in r²SCAN+rVV10, 0.35 (39%) in optB88-vdW and 0.16 (18%) in RPBE. On average rev-vdW-DF2 put the 7 from the gas 0.56 eV (77%) too low, the 5 splittings on the surface 0.29 eV (31%) too low and the 3 recombinations 0.28 eV (22%) too high. In rev-vdW-DF2, 29 differences between them of over 0.2 eV (0.87 on average) were 58% off, and 86% had the right sign. So rev-vdW-DF2 missed our pass mark (0.2 eV and 25%, with differences under 50% off and 85% right in sign). RPBE met it. Trends between faces are barely tested. No measured case had a halogen, a precursor or a large ligand, or was on Mo or a silicide."], "members": [{"member": "Cu(111)", "rev-vdW-DF2": 0.41, "r²SCAN+rVV10": 0.38, "optB88-vdW": 0.45, "RPBE": 0.38}, {"member": "Ni(111)", "rev-vdW-DF2": 0.12, "r²SCAN+rVV10": 0.15, "optB88-vdW": 0.13, "RPBE": 0.1}], "agreement": {"margin": 0.05, "all methods but RPBE": {"on_each_member's_sign": {"agree": 2, "disagree": 0}, "on_each_pair's_order": {"agree": 1, "disagree": 0}}, "all methods": {"on_each_member's_sign": {"agree": 2, "disagree": 0}, "on_each_pair's_order": {"agree": 1, "disagree": 0}}, "r²SCAN+rVV10 against rev-vdW-DF2": {"on_each_member's_sign": {"agree": 2, "disagree": 0}, "on_each_pair's_order": {"agree": 1, "disagree": 0}, "mean_difference": 0.0, "mean_absolute_difference_as_percent_of_the_mean_size": 11.3, "mean_absolute_difference_in_changes_between_members_as_percent_of_their_mean_size": 20.7}, "optB88-vdW against rev-vdW-DF2": {"on_each_member's_sign": {"agree": 2, "disagree": 0}, "on_each_pair's_order": {"agree": 1, "disagree": 0}, "mean_difference": 0.025, "mean_absolute_difference_as_percent_of_the_mean_size": 9.4, "mean_absolute_difference_in_changes_between_members_as_percent_of_their_mean_size": 10.3}, "RPBE against rev-vdW-DF2": {"on_each_member's_sign": {"agree": 2, "disagree": 0}, "on_each_pair's_order": {"agree": 1, "disagree": 0}, "mean_difference": -0.025, "mean_absolute_difference_as_percent_of_the_mean_size": 9.4, "mean_absolute_difference_in_changes_between_members_as_percent_of_their_mean_size": 3.4}}}]}